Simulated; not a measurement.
{"formula": "V2O5", "space_group": "Cmcm", "property": "point defect", "of": {"defect": "interstitial Li"}, "method": {"name": "r²SCAN+rVV10 supercell at one k-point, searched from several starting structures in PBEsol, corrected for its size, and set against HSE06's band edges", "program": "VASP 6.6.1, with our DFT code for the band edges and the permittivity, and pydefect 0.10.1 for the correction"}, "notes": ["Charges from +1 to −1 were calculated, in a supercell of 70 atoms whose images lie 9.7 Å apart. There, at one mean-value k-point, away from Γ, VASP relaxed eight defect structures with PBEsol, and then, with r²SCAN+rVV10, the best at each charge that the defect held. A relaxation stops, often at its first step in the second functional, once it is predicted to gain under 4 meV more in the first or 8 meV in the second, and that gain is counted. One that runs out of steps may have up to 50 meV left. The size correction (after Kumagai and Oba) uses a static permittivity of 3.4 to 17.3 by axis.", "The remaining notes are on the crystal's structure and ground state.", "In our tests on thirteen oxides of pentavalent V, the gap in r²SCAN was from 13% narrower than the measured one to 30% wider, and more often wider."], "caution": "Some of these results are doubtful; see the notes after them.", "values": {"host_band_gap_eV": 3.7, "stable_charges": [1, 0], "transition_levels": [{"charges": "+1/0", "above_valence_band_eV": 2.79, "below_conduction_band_eV": 0.92}], "formation_energy_with_fermi_level_at_valence_band_top_eV": {"+1": -1.84, "0": 0.95, "-1": 5.52}, "formation_energy_with_fermi_level_in_mid_gap_eV": 0.01, "growth_for_these_energies": {"chemical_potentials_from_elements_at_0_K_eV": {"Li": -4.67}, "in_equilibrium_with": ["solid V₃O₇ from the Materials Project", "solid LiV₃O₈ from the Materials Project"]}, "unpaired_electrons": {"+1": 0, "0": 1}, "capture_of_a_carrier": {"charge_before": 0, "captures": "hole", "zero_phonon_line_eV": 2.79, "relaxation_energy_eV": 0.28, "mean_phonon_energy_meV": null, "huang_rhys_factor": null, "classical_barrier_to_nonradiative_capture_eV": null, "emission_peak_if_radiative_eV": 2.51, "emission_width_at_300_K_eV": 0.28}}, "structure": {"cell": {"a": 3.529, "b": 9.737, "c": 11.371}, "sites": [["V", "8f", 0, 0.2031, 0.1047], ["O", "4c", 0, 0.2706, 0.25], ["O", "8f", 0, 0.0433, 0.1197], ["O", "8f", 0, 0.2506, 0.5682]], "relaxed_in": "r²SCAN+rVV10", "starting_structure": "a calculated one from the Alexandria database"}, "ground_state": {"method": "r²SCAN+rVV10", "program": "our DFT code", "energy_above_hull_meV_per_atom": 58, "magnetic_order": "none"}, "notes_on_the_results": {"notes": ["Aligned by the mean electrostatic potential, HSE06's valence-band top lies 0.62 eV below r²SCAN+rVV10's, and its conduction-band bottom 0.63 eV above r²SCAN+rVV10's, whose gap is 2.46 eV with the supercell's settings. Unless it is said below, a deep level stays put while those edges move, so its depth changes by that edge's shift.", "At a charge of +1, it has 5 O at 1.92 to 2.08 Å. At a charge of 0, with one unpaired electron and 65% of the atoms' spin on four V, it has 5 O at 1.93 to 2.07 Å.", "By these energies the crystal can't form from O₂ at 1000 K and 1 bar (−1.10 eV for O), so the growth that needs the least of that gas is taken, whether or not it is the best. From its element at 0 K, whatever else that would form, it costs 4.67 eV less.", "At a charge of 0 the defect can capture a hole from the valence-band top, which frees 2.79 eV. The atoms then move, by 0.7 amu^½ Å in mass-weighted distance, and give 0.28 eV to phonons, so the emission peaks at 2.51 eV. Of that relaxation, 0.20 eV is the correction for the cell's size, mostly for the ions' polarisation beyond it. The motion and its forces are only those within the cell. They relax too little within the cell for the phonons' energy to be told from noise, but by a classical estimate the band is 0.28 eV wide at half its height at 300 K. As it came, that energy is 82 meV, for a Huang–Rhys factor of 3.4, which is only for information. The two states' parabolas cross 5.6 eV up, which is the classical barrier to capture without light. Any error in HSE06's gap passes into these energies. With so little relaxation the barrier can't be told from noise either. The hole is taken from its band's edge, though by this method it first traps itself in this crystal, by 0.49 eV, which would lower the zero-phonon line by as much. In our tests in GaN, this method's emission peaks were 0.15 to 0.9 eV too low.", "With the Fermi level less than 1.84 eV above the valence-band top its energy is below zero, so it would form until it had pushed the Fermi level back.", "At a charge of −1, where it isn't stable, the last carriers may be the band's own, which only so small a cell holds near the defect. Only its likeliest places were calculated, so a lower one may have been missed. Only the nearest neighbours are listed, so longer bonds may be left out. In such a compound of V, HSE06's gap may be too wide as well as too narrow, and the levels' depths err with it. The edges' error also passes into the formation energies of charged states, and of those with a shallow or localised carrier.", "The remaining notes are on the crystal's structure and ground state.", "The crystal lies 58 meV per atom above another structure of this formula, one from our own calculations in space group P4/n.", "Another structure of this formula, a measured one (COD 2020756) in space group Pmmn, lies 44 meV per atom below the crystal."], "on_the_method": {"known_error": "This sort of defect wasn't checked systematically, but donors' levels deeper than 0.1 eV were 0.4 eV from measured ones on average, and anion vacancies' 0.6 eV; formation energies were 0.5 eV off for Schottky and Frenkel pairs, nearly all in halides, and a like calculation of neutral oxygen vacancies was 0.8 eV off."}}, "run_times": {"this_property": ["Our DFT code, r²SCAN single point, 2 runs (14 atoms): 4 s (48 k-points) and 14 s (192 k-points) on 4 vCPUs (AMD EPYC).", "Our DFT code, r²SCAN single point with band energies, 4 runs (14 atoms, 48 k-points): from 6 s (bands at 10 k-points) to 15 s (bands at 77 k-points) on 4 vCPUs (AMD EPYC), summing to 40 s.", "Our DFT code, HSE06 single point with band energies (14 atoms, 54 k-points, bands at 5 k-points): 76 s on 16 vCPUs (AMD EPYC).", "Our DFT code, r²SCAN single point with band energies (14 atoms, 96 k-points, bands at 4 k-points): 9 s on 4 vCPUs (AMD EPYC).", "Our DFT code, r²SCAN DFPT Γ-point phonons, permittivity and Born charges with their ground state (14 atoms, 80 k-points, further k-points of its own for the field's response): 30 s on 16 vCPUs (Intel Xeon).", "pydefect, finite-size charge corrections, 11 runs: 2 to 3 s each on 4 vCPUs (AMD EPYC), summing to 26 s.", "Its runs, timed or not, include those on the perfect crystal, and any on an element, but not those behind its hull of competing phases."]}}